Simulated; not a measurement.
{"reaction": "[Cu(C₆H₁₂NO₄)(H₂O)₂]⁺ + e⁻ ⇌ [Cu(C₆H₁₂NO₄)(H₂O)] + H₂O", "what": "Reduction of Cu(II) with 1 × bicinate, at a net charge of +1, to Cu(I), with no proton", "ligand": {"name": "bicinate", "as_a_neutral_molecule": "C₆H₁₃NO₄", "SMILES_without_its_movable_protons,_and_with_its_donors_numbered": "[N:1](CC[O-:4])(CC[O-:5])CC([O-:2])=[O:3]"}, "about": "An equilibrium in water at 25 °C and infinite dilution, of the sort that decides what wet etches, cleans and polishes dissolve and keep in solution. A complex here has one central atom, and is given in its lowest form found, with whatever number of bound waters that has. Ions and ligands are crossed to fill series, so many of these species would really precipitate, polymerise or react further, or form too slowly to be seen, and none of that is considered.", "series": ["Reduction of M(II) with 1 × bicinate, at a net charge of +1, to M(I), with no proton", "Reduction of Cu(II) with 1 × L, at a net charge of +1, to Cu(I), with no proton", "Reduction of Cu(II) with n × bicinate, at a net charge of +2 − n, to Cu(I), with no proton", "Reduction of Cu(II) with 1 × bicinate, at a net charge of q, to Cu(I), with no proton"], "method": {"solvent": "There are two models of the water, both inside a continuum. The fuller one gives each solute 12 explicit outer waters, beyond any that are bound to its centre. The other has no outer waters. The continuum has no hydrogen bonds, and hydrates small or highly charged ions too weakly, so without outer waters a reaction that neutralises charge is often too favourable by many powers of ten.", "structures": "The learned potential OrbMol-v2, with a cheap continuum and corrections from DFT, searched the number of bound waters, the donors, the protons' places, the shape and the conformation. The lowest forms were then relaxed in B3LYP-D4 by PySCF, in C-PCM water with SMD's radii, with def2-SVP on H to F, def2-TZVP on heavier atoms (less the main groups' f functions), and diffuse functions on N, chalcogens and halogens. They were ranked by their free energy in ωB97M-V, the main method, less 8 kJ/mol for each bound water, which is our estimate of its gain from outer waters. The lowest was given outer waters, as were any close second and any likely form with one or two more bound waters, which may last only among outer ones. The lowest of those was then taken, by that method and the potential's vibrations, or by DFT's own where those were in doubt. It's used in every method. The model with no outer waters uses the form from which that cluster was begun, which needn't be its own lowest. Except under its clusters, a species is described below as it is with no outer waters.", "outer_waters": "The learned potential searched about 250 arrangements of the outer waters on that form, and B3LYP-D4 relaxed the whole of the likeliest cluster in which the solute keeps its protons and ligands. Its vibrations are from one-sided differences of DFT's forces, less the potential's estimate of their anharmonic error. A solute X has the chemical potential of X(H₂O)₁₂, less that of (H₂O)₁₂ at a twelfth of the liquid's concentration. One minimum so stands for the liquid's many arrangements. Bound waters may come off as it relaxes, which leaves more than 12 outer ones, and those further ones are subtracted at water's own chemical potential. The solute's conformation isn't searched again among the waters, so it may keep an inner hydrogen bond that they would really open. A free ligand, or an ion with only water's ligands, usually has the mean of two or three independent searches. Any CCSD(T) value with outer waters is ωB97M-V's, plus what CCSD(T) changes in the reaction without them, in which each proton is for this counted as H₃O⁺ less H₂O. There is none if a species has another form among the waters.", "free_energies": "All methods share the terms for nuclear motion: a rigid rotor with B3LYP-D4's unscaled harmonic vibrations, from differences of its forces, with Grimme's free-rotor entropy for modes under about 100 cm⁻¹. Small imaginary wavenumbers, which waters' nearly free turns often give, count as real. The terms include the spin's multiplicity and the symmetry number, which for a complex and its clusters is that of its donors on the nearest ideal polyhedron, halved if it's chiral and its ligand isn't. A linear complex has the whole molecule's, if that is larger. Other forms, conformers and orbital degeneracy aren't counted. Solutes are at 1 mol/L, and water is the pure liquid.", "energies": "Final energies are single points by PySCF, in the def2-TZVPD basis with density fitting, in SMD's continuum of water at 25 °C, with SMD18's radii for Br and I and at least 2 Å for each metal. Elements past Kr have def2's scalar-relativistic core potentials, and there is no other relativity, no spin–orbit coupling and no counterpoise correction. The second continuum is C-PCM, with 1.2 times the van der Waals radii (1.32 Å for H, and at least 2.4 Å for metals) and no surface tensions. The values in a vacuum are on the same structures. There most ions with two or more negative charges don't bind their last electrons, which only the basis holds in. Open shells are unrestricted. Several fillings of the centre's open shell were tried where its levels lie close.", "water": "With outer waters, a water molecule's chemical potential is the step from (H₂O)₁₂ to (H₂O)₁₃, by the means of about 16 searches of each. Without them, it's that of one molecule in the continuum, at 55.34 mol/L.", "protons": "With outer waters, the proton's chemical potential is calculated, as the step from (H₂O)₁₂ to H⁺(H₂O)₁₂. Without them it isn't calculated: its hydration free energy is −1112.5 kJ/mol, which Tissandier and colleagues derived from measurements (as given by Kelly, Cramer and Truhlar, J. Phys. Chem. B 111, 408).", "electrons": "The electron is at the standard hydrogen electrode, with H₂ gas at 1 bar calculated in the same method.", "properties": "Charges, spins and Wiberg's bond orders are of ωB97M-V's orbitals in SMD, in intrinsic atomic orbitals that are built on the free atoms' Hartree–Fock orbitals. The frontier levels are that calculation's too, where the lowest empty one is often a diffuse state, and the dipole is about the centre of mass.", "tests": "Of 464 species that were searched again with twice the starts, 13 came out over 14 kJ/mol lower with outer waters, which is 2.5 powers of ten in a constant, and 13 as much higher. The largest fall was 25 kJ/mol. Of 925 searches of outer waters on ions that had several, 1 ended over 25 kJ/mol above their middle one, or the lower of two. Such a stray is left out, but wouldn't be noticed in a complex with a ligand, which nearly always has only one. In 189 reactions with no outer waters, ωB97M-V/def2-QZVPPD was 2.9 kJ/mol from the main method on average (4.2% of their free energies' mean size). In 189 reactions with no outer waters, ωB97M-V by Psi4 was 0.9 kJ/mol from the main method on average (1.3% of their free energies' mean size).", "runs": "The runs below include those on rival forms, whose warnings needn't apply to the forms that are used."}, "results": [{"model": "with 12 outer waters", "equation": "[Cu(C₆H₁₂NO₄)(H₂O)₂]⁺ + e⁻ ⇌ [Cu(C₆H₁₂NO₄)(H₂O)] + H₂O", "known_error": "Against 76 potentials that were measured, or follow from measured constants, ωB97M-V's values with 12 outer waters were 0.20 V off on average (34% of their mean size), with a mean error of +0.12. The other methods' average misses were: PBE0-D3(BJ) 0.19, r²SCAN-D4 0.31, CCSD(T) 0.08 (on 12). Between like-charged cases that differ only in the ion or the ligand, the 104 changes were off by 35% of their measured mean size, and 96% of the 83 of 0.2 V or more had the right sign. Within one oxidation state, the 46 changes were off by 14% of their measured mean size, and 100% of the 35 of 0.2 V or more had the right sign. The check of ωB97M-V, whose marks were 0.3 V, 50% and 85%, was passed. For the 4 with this case's charges, the mean error was +0.19. For the 12 with this ion, the mean error was −0.09, with a standard deviation of 0.09. Too few have this ligand to give an error for those.", "scatter": "Independent searches of one solute's outer waters scatter by about 6 kJ/mol, which here is a standard deviation of about 0.08 in the value.", "standard potential against the hydrogen electrode, in V": {"ωB97M-V": -0.28, "PBE0-D3(BJ)": -0.26, "r²SCAN-D4": -0.52}, "agreement": "The 3 methods agree in sign, and span 0.26, or 93% of ωB97M-V's value. They share the structures and the model of the water, whose errors aren't in that spread."}, {"model": "with no outer waters", "equation": "[Cu(C₆H₁₂NO₄)(H₂O)₂]⁺ + e⁻ ⇌ [Cu(C₆H₁₂NO₄)(H₂O)] + H₂O", "known_error": "Against 76 potentials that were measured, or follow from measured constants, ωB97M-V's values with no outer waters were 0.47 V off on average (83% of their mean size), with a mean error of +0.43. The other methods' average misses were: PBE0-D3(BJ) 0.36, r²SCAN-D4 0.27, LC-ωPBE-D3(BJ) 0.44, CCSD(T) 0.29 (on 12). Between like-charged cases that differ only in the ion or the ligand, the 104 changes were off by 29% of their measured mean size, and 99% of the 83 of 0.2 V or more had the right sign. Within one oxidation state, the 46 changes were off by 18% of their measured mean size, and 100% of the 35 of 0.2 V or more had the right sign. The check of ωB97M-V, whose marks were 0.3 V, 50% and 85%, was missed. For the 4 with this case's charges, the mean error was +0.48. For the 12 with this ion, the mean error was +0.38, with a standard deviation of 0.18. Too few have this ligand to give an error for those.", "standard potential against the hydrogen electrode, in V": {"ωB97M-V": 0.04, "PBE0-D3(BJ)": -0.15, "r²SCAN-D4": -0.37, "LC-ωPBE-D3(BJ)": 0.02}, "agreement": "The 4 methods differ in sign, and span 0.41. They share the structures and the model of the water, whose errors aren't in that spread.", "in_another_continuum": {"ωB97M-V in C-PCM": 0.11}}], "free_energy's_parts_kJ_per_mol, with H₂ as the reductant": {"ωB97M-V energy in a vacuum": 1012.0, "ωB97M-V SMD solvation": 148.1, "the protons' cited hydration": -1112.5, "B3LYP-D4 nuclear motion, with spin and symmetry": -51.3, "total with no outer waters": -3.7, "ωB97M-V change to the model with outer waters": 30.7, "total with 12 outer waters": 27.0}, "species": [{"species": "[Cu(C₆H₁₂NO₄)(H₂O)₂]⁺", "spin": "doublet", "spins_tried": ["doublet"], "ωB97M-V_⟨S²⟩": 0.752, "coordination_number": 6, "shape": "distorted octahedral", "opposite_each_other": ["H₂O and amine N of C₆H₁₂NO₄", "H₂O and carboxyl O of C₆H₁₂NO₄", "alcohol OH of C₆H₁₂NO₄ and alcohol OH of C₆H₁₂NO₄"], "bonds_to_the_centre": [{"donor": "carboxyl O of C₆H₁₂NO₄", "B3LYP-D4_lengths_Å": [1.949], "ωB97M-V_bond_orders": [0.25]}, {"donor": "amine N of C₆H₁₂NO₄", "B3LYP-D4_lengths_Å": [2.063], "ωB97M-V_bond_orders": [0.24]}, {"donor": "alcohol OH of C₆H₁₂NO₄", "B3LYP-D4_lengths_Å": [2.381, 2.384], "ωB97M-V_bond_orders": [0.06, 0.06]}, {"donor": "H₂O", "B3LYP-D4_lengths_Å": [2.037, 2.06], "ωB97M-V_bond_orders": [0.16, 0.15]}], "ωB97M-V_charges_e": {"Cu": 1.38, "C₆H₁₂NO₄": -0.57, "H₂O, on average": 0.09}, "ωB97M-V_spin_on_the_centre": 0.73, "the_ligands'_movable_protons_are_on": {"alcohol O, bound to the centre": 2}, "most_positive_proton": {"on": "O", "ωB97M-V_charge_e": 0.439, "B3LYP-D4_bond_length_Å": 0.972}, "ωB97M-V_levels_eV": {"highest filled": -9.781, "lowest empty": -0.56}, "ωB97M-V_dipole_D": 13.86, "ωB97M-V_SMD_solvation_energy_kJ_per_mol": -350.2, "B3LYP-D4_zero_point_energy_kJ_per_mol": 638.0, "symmetry_number": 1, "searched": {"relaxations by the learned potential": 264, "constitutions ranked by DFT": 32, "forms that DFT began to relax": 9}, "other_forms": [{"form": "[Cu(C₆H₁₂NO₄)(H₂O)]⁺", "spin": "doublet", "shape": "square pyramidal", "donors": {"amine N of C₆H₁₂NO₄": 1, "alcohol OH of C₆H₁₂NO₄": 2, "carboxyl O of C₆H₁₂NO₄": 1, "H₂O": 1}, "the_ligands'_movable_protons_are_on": {"alcohol O, bound to the centre": 2}, "free_energy_above_it_with_no_outer_waters_kJ_per_mol": {"ωB97M-V": 3.1, "PBE0-D3(BJ)": -1.5, "r²SCAN-D4": 0.6, "LC-ωPBE-D3(BJ)": -4.2}}, {"form": "[Cu(C₆H₁₂NO₄)(H₂O)₃]⁺", "spin": "doublet", "shape": "octahedral", "donors": {"amine N of C₆H₁₂NO₄": 1, "alcohol OH of C₆H₁₂NO₄": 1, "carboxyl O of C₆H₁₂NO₄": 1, "H₂O": 3}, "the_ligands'_movable_protons_are_on": {"alcohol O": 1, "alcohol O, bound to the centre": 1}, "free_energy_above_it_with_no_outer_waters_kJ_per_mol": {"ωB97M-V": 18.9, "PBE0-D3(BJ)": 17.2, "r²SCAN-D4": 15.0, "LC-ωPBE-D3(BJ)": 23.5}}], "B3LYP-D4_harmonic_wavenumbers_cm⁻¹": "31 53 86 89 102 118 139 151 153 161 166 173 196 210 246 262 290 300 309 322 353 368 375 431 465 480 484 526 538 540 595 630 651 732 840 877 904 908 939 978 1005 1057 1059 1069 1086 1108 1154 1200 1229 1260 1282 1285 1305 1320 1336 1372 1384 1396 1435 1438 1441 1447 1464 1481 1486 1568 1581 1645 3046 3047 3052 3054 3086 3100 3101 3133 3136 3139 3740 3743 3794 3796 3815 3821", "B3LYP-D4_atoms_Å": "Cu 0.000 0.000 0.000; N -1.197 1.433 0.876; C -1.465 0.985 2.269; C -0.198 0.601 3.010; O 0.440 -0.464 2.293; C -2.455 1.495 0.084; C -2.200 1.636 -1.405; O -1.425 0.513 -1.842; C -0.448 2.717 0.836; C 0.939 2.600 0.212; O 1.293 1.442 -0.222; O 1.657 3.607 0.146; H -2.136 0.118 2.214; H -1.984 1.785 2.823; H 0.491 1.454 3.104; H -0.474 0.271 4.025; H -3.071 2.341 0.432; H -3.012 0.568 0.276; H -3.172 1.660 -1.924; H -1.667 2.571 -1.637; H -0.331 3.124 1.850; H -1.010 3.469 0.266; O -1.352 -1.537 0.229; O 1.314 -1.306 -0.847; H 0.905 -1.995 -1.397; H -0.976 -2.302 0.697; H -1.667 -1.878 -0.624; H 1.366 -0.531 2.569; H 1.971 -0.870 -1.415; H -1.022 0.714 -2.700", "forms_compared_with_outer_waters": {"about": "Each is from its own search, and as DFT left it. Their free energies are by ωB97M-V and the learned potential's vibrations, and are unsure by about 10 kJ/mol. ", "forms": [{"form": "[Cu(C₆H₁₂NO₄)(H₂O)₂]⁺", "spin": "doublet", "shape": "octahedral", "donors": {"amine N of C₆H₁₂NO₄": 1, "alcohol OH of C₆H₁₂NO₄": 2, "carboxyl O of C₆H₁₂NO₄": 1, "H₂O": 2}, "the_ligands'_movable_protons_are_on": {"alcohol O, bound to the centre": 2}, "free_energy_kJ_per_mol": 0}, {"form": "[Cu(C₆H₁₂NO₄)(H₂O)₃]⁺", "spin": "doublet", "shape": "octahedral", "donors": {"amine N of C₆H₁₂NO₄": 1, "alcohol OH of C₆H₁₂NO₄": 1, "carboxyl O of C₆H₁₂NO₄": 1, "H₂O": 3}, "the_ligands'_movable_protons_are_on": {"alcohol O": 1, "alcohol O, bound to the centre": 1}, "free_energy_kJ_per_mol": 12}]}, "its_clusters_with_outer_waters": [{"hydrogen_bonds_given_to_the_outer_waters": 6, "hydrogen_bonds_taken_from_them": 5, "ωB97M-V_charge_on_them_e": 0.2, "B3LYP-D4_bonds_to_the_centre_Å": {"carboxyl O of C₆H₁₂NO₄": [1.952], "amine N of C₆H₁₂NO₄": [2.109], "alcohol OH of C₆H₁₂NO₄": [2.412, 2.45], "H₂O": [2.015, 2.036]}, "ωB97M-V_chemical_potential_less_that_with_no_outer_waters_kJ_per_mol": -28.6}], "the_first_cluster's_B3LYP-D4_atoms_Å": "Cu 0.000 0.000 0.000; N -0.925 1.735 0.764; C -1.302 1.446 2.172; C -0.120 0.979 3.005; O 0.445 -0.182 2.403; C -2.122 2.008 -0.072; C -1.821 1.914 -1.558; O -1.432 0.573 -1.855; C 0.064 2.840 0.686; C 1.445 2.360 0.278; O 1.499 1.213 -0.301; O 2.448 3.066 0.464; H -2.072 0.664 2.153; H -1.740 2.348 2.632; H 0.648 1.762 3.096; H -0.484 0.750 4.021; H -2.524 3.007 0.166; H -2.888 1.264 0.188; H -2.731 2.185 -2.117; H -1.022 2.612 -1.855; H 0.118 3.392 1.634; H -0.241 3.567 -0.081; O -1.484 -1.298 0.418; O 1.170 -1.509 -0.708; H 0.806 -1.948 -1.526; H -1.192 -1.908 1.133; H -1.737 -1.887 -0.346; H 1.431 -0.231 2.527; H 2.097 -1.225 -0.935; H -0.870 0.515 -2.677; O 2.489 1.036 -2.900; H 3.099 0.301 -2.699; H 2.126 1.235 -2.010; O -2.821 -4.098 2.411; H -3.523 -3.528 2.760; H -1.994 -3.570 2.501; O -3.705 -0.813 -2.536; H -2.894 -0.289 -2.322; H -3.814 -0.731 -3.496; O 3.061 -0.667 2.510; H 2.921 -1.538 2.082; H 3.553 -0.117 1.859; O -2.244 -2.897 -1.592; H -2.693 -3.661 -1.148; H -2.934 -2.317 -1.992; O 0.139 0.031 -3.930; H 1.020 0.366 -3.630; H 0.143 -0.923 -3.699; O 3.746 -0.885 -1.237; H 4.058 -0.227 -0.569; H 4.341 -1.645 -1.158; O -3.381 -4.893 -0.151; H -3.170 -4.627 0.780; H -2.978 -5.767 -0.264; O 4.366 1.009 0.668; H 5.263 1.328 0.848; H 3.806 1.812 0.547; O 0.067 -2.582 -2.894; H 0.440 -3.388 -3.279; H -0.810 -2.834 -2.500; O 2.040 -3.081 1.383; H 2.515 -3.873 1.090; H 1.711 -2.645 0.563; O -0.437 -2.718 2.606; H -0.184 -1.774 2.754; H 0.384 -3.099 2.225"}, {"species": "[Cu(C₆H₁₂NO₄)(H₂O)]", "spin": "singlet", "coordination_number": 4, "shape": "irregular, and nearest to tetrahedral", "bonds_to_the_centre": [{"donor": "carboxyl O of C₆H₁₂NO₄", "B3LYP-D4_lengths_Å": [2.024], "ωB97M-V_bond_orders": [0.17]}, {"donor": "amine N of C₆H₁₂NO₄", "B3LYP-D4_lengths_Å": [2.252], "ωB97M-V_bond_orders": [0.08]}, {"donor": "alcohol OH of C₆H₁₂NO₄", "B3LYP-D4_lengths_Å": [2.353], "ωB97M-V_bond_orders": [0.06]}, {"donor": "H₂O", "B3LYP-D4_lengths_Å": [2.028], "ωB97M-V_bond_orders": [0.16]}], "ωB97M-V_charges_e": {"Cu": 0.71, "C₆H₁₂NO₄": -0.72, "H₂O": 0.01}, "the_ligands'_movable_protons_are_on": {"alcohol O": 1, "alcohol O, bound to the centre": 1}, "most_positive_proton": {"on": "O", "ωB97M-V_charge_e": 0.423, "B3LYP-D4_bond_length_Å": 0.97}, "ωB97M-V_levels_eV": {"highest filled": -7.831, "lowest empty": 0.739}, "ωB97M-V_dipole_D": 19.72, "ωB97M-V_SMD_solvation_energy_kJ_per_mol": -171.3, "B3LYP-D4_zero_point_energy_kJ_per_mol": 569.9, "symmetry_number": 0.5, "searched": {"relaxations by the learned potential": 264, "constitutions ranked by DFT": 32, "forms that DFT began to relax": 9}, "other_forms": [{"form": "[Cu(C₆H₁₂NO₄)(H₂O)₂]", "spin": "singlet", "shape": "tetrahedral", "donors": {"amine N of C₆H₁₂NO₄": 1, "carboxyl O of C₆H₁₂NO₄": 1, "H₂O": 2}, "the_ligands'_movable_protons_are_on": {"alcohol O": 2}, "free_energy_above_it_with_no_outer_waters_kJ_per_mol": {"ωB97M-V": 25.5, "PBE0-D3(BJ)": 25.1, "r²SCAN-D4": 23.7, "LC-ωPBE-D3(BJ)": 29.6}}, {"form": "[Cu(C₆H₁₂NO₄)]", "spin": "singlet", "shape": "seesaw", "donors": {"amine N of C₆H₁₂NO₄": 1, "alcohol OH of C₆H₁₂NO₄": 2, "carboxyl O of C₆H₁₂NO₄": 1}, "the_ligands'_movable_protons_are_on": {"alcohol O, bound to the centre": 2}, "free_energy_above_it_with_no_outer_waters_kJ_per_mol": {"ωB97M-V": 14.7, "PBE0-D3(BJ)": 17.6, "r²SCAN-D4": 24.2, "LC-ωPBE-D3(BJ)": 13.7}}], "B3LYP-D4_harmonic_wavenumbers_cm⁻¹": "44 55 66 83 105 117 134 139 167 201 246 253 261 277 320 344 348 375 389 433 441 479 537 573 584 618 730 808 864 870 887 918 940 997 1012 1040 1055 1078 1085 1127 1142 1208 1245 1262 1289 1313 1315 1358 1368 1388 1391 1413 1420 1435 1445 1449 1453 1462 1473 1598 1608 2995 3008 3017 3037 3053 3086 3093 3098 3103 3124 3263 3775 3794 3798", "B3LYP-D4_atoms_Å": "Cu 0.000 0.000 0.000; N 0.370 -2.133 0.619; C 1.458 -2.904 -0.017; C 2.701 -2.097 -0.374; O 2.576 -1.358 -1.598; C -0.941 -2.780 0.398; C -1.528 -2.478 -0.968; O -1.817 -1.075 -1.038; C 0.622 -1.955 2.053; C -0.172 -0.806 2.693; O -0.528 0.165 1.946; O -0.384 -0.860 3.924; H 1.758 -3.741 0.644; H 1.076 -3.360 -0.941; H 3.558 -2.784 -0.458; H 2.937 -1.357 0.405; H -1.643 -2.417 1.162; H -0.864 -3.877 0.526; H -2.454 -3.063 -1.097; H -0.831 -2.758 -1.774; H 1.683 -1.701 2.203; H 0.431 -2.885 2.620; O 0.992 0.778 -1.589; H 2.440 -1.977 -2.333; H -1.980 -0.827 -1.961; H 0.443 0.826 -2.387; H 1.625 0.024 -1.738", "its_clusters_with_outer_waters": [{"hydrogen_bonds_given_to_the_outer_waters": 3, "hydrogen_bonds_taken_from_them": 7, "ωB97M-V_charge_on_them_e": -0.14, "B3LYP-D4_bonds_to_the_centre_Å": {"carboxyl O of C₆H₁₂NO₄": [2.101], "amine N of C₆H₁₂NO₄": [2.194], "alcohol OH of C₆H₁₂NO₄": [2.242], "H₂O": [2.022]}, "ωB97M-V_chemical_potential_less_that_with_no_outer_waters_kJ_per_mol": -13.9}], "the_first_cluster's_B3LYP-D4_atoms_Å": "Cu 0.000 0.000 0.000; N 0.602 -1.659 1.303; C 1.636 -2.582 0.780; C 2.807 -1.927 0.063; O 2.487 -1.620 -1.298; C -0.670 -2.382 1.544; C -1.520 -2.517 0.292; O -1.889 -1.200 -0.128; C 1.058 -0.993 2.530; C 0.350 0.329 2.828; O -0.232 0.929 1.871; O 0.420 0.788 3.995; H 2.032 -3.194 1.612; H 1.154 -3.276 0.077; H 3.650 -2.636 0.078; H 3.135 -1.014 0.590; H -1.251 -1.821 2.290; H -0.475 -3.383 1.970; H -2.420 -3.108 0.530; H -0.974 -3.028 -0.516; H 2.122 -0.730 2.428; H 0.978 -1.655 3.411; O 0.979 0.526 -1.689; H 3.334 -1.419 -1.775; H -2.280 -1.170 -1.032; H 0.433 0.463 -2.520; H 1.584 -0.268 -1.678; O 1.688 -0.546 6.031; H 1.719 0.096 6.755; H 1.234 -0.071 5.293; O -3.144 1.973 -1.070; H -3.167 1.628 -0.148; H -2.270 2.426 -1.139; O -3.049 0.730 1.455; H -2.193 1.029 1.818; H -2.780 -0.079 0.962; O -0.244 3.603 1.658; H -0.236 2.614 1.721; H -0.336 3.859 2.601; O -0.652 3.228 -1.168; H -0.548 3.506 -0.236; H 0.009 2.527 -1.289; O 5.210 1.594 -1.867; H 5.184 2.198 -2.625; H 4.403 1.814 -1.330; O 3.008 1.980 -0.368; H 2.242 1.632 -0.866; H 2.727 2.857 -0.012; O -0.568 0.268 -3.858; H -1.448 0.066 -3.452; H -0.696 1.096 -4.344; O 2.213 4.360 0.747; H 2.056 5.055 0.091; H 1.313 4.126 1.094; O -2.858 -0.300 -2.487; H -3.680 -0.541 -2.938; H -3.041 0.559 -2.011; O -0.370 3.404 4.456; H 0.342 3.801 4.978; H -0.087 2.467 4.308; O 4.816 -1.022 -2.538; H 4.741 -1.089 -3.502; H 4.980 -0.060 -2.356"}], "run_times": ["a search by a learned potential (OrbMol-v2, with a cheap continuum), with single points and forces by B3LYP-D4 in C-PCM water in PySCF, 2 runs (33 to 39 atoms): 1,279 to 1,720 s each on 16 vCPUs (AMD EPYC).", "relaxation of the likeliest forms by B3LYP-D4 in C-PCM water, in PySCF, 2 runs (33 atoms): 1,020 to 1,352 s each on 16 vCPUs (AMD EPYC).", "a search by a learned potential (OrbMol-v2, with a cheap continuum), with single points by B3LYP-D4 in C-PCM water in PySCF (3 atoms): 18 s on 8 vCPUs (AMD EPYC).", "relaxation of the likeliest forms by B3LYP-D4 in C-PCM water, in PySCF (3 atoms): 17 s on 4 vCPUs (AMD EPYC).", "vibrations by B3LYP-D4 in C-PCM water, in PySCF, 2 runs (2 to 3 atoms): 5 to 7 s each on 4 vCPUs (AMD EPYC).", "def2-TZVPD single points in PySCF, in four functionals in SMD water, and in ωB97M-V also in C-PCM and a vacuum, 3 runs (2 to 24 atoms): 5 to 1,374 s each on 4 vCPUs (AMD EPYC).", "def2-TZVPD single points in PySCF, in four functionals in SMD water, and in ωB97M-V also in C-PCM and a vacuum, 7 runs (27 to 33 atoms): 766 to 1,768 s each on 8 vCPUs (AMD EPYC, Intel Xeon).", "vibrations by B3LYP-D4 in C-PCM water, in PySCF, 4 runs (24 to 30 atoms): 643 to 1,319 s each on 16 vCPUs (AMD EPYC, Intel Xeon).", "vibrations by B3LYP-D4 in C-PCM water, in PySCF, 2 runs (30 to 33 atoms): 1,078 to 1,435 s each on 32 vCPUs (AMD EPYC).", "a search of outer waters by a learned potential (OrbMol-v2, with a cheap continuum), 3 runs (63 to 69 atoms): 1,265 to 1,373 s each on 32 vCPUs (AMD EPYC).", "relaxation with outer waters by B3LYP-D4 in C-PCM water, in PySCF, 3 runs (63 to 69 atoms): 999 to 1,622 s each on 32 vCPUs (AMD EPYC).", "def2-TZVPD single points in PySCF, in three functionals in SMD water, 3 runs (63 to 69 atoms): 1,273 to 2,554 s each on 32 vCPUs (AMD EPYC, Intel Xeon).", "vibrations with outer waters by B3LYP-D4 in C-PCM water, in PySCF, 9 runs (63 to 66 atoms): 2,250 to 5,131 s each on 32 vCPUs (AMD EPYC, Intel Xeon).", "relaxation by B3LYP-D4 in C-PCM water, in PySCF (2 atoms): 17 s on 4 vCPUs (AMD EPYC)."]}